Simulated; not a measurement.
{"step": "cyclo[CCHCHCHCHCH]* → cyclo[CCCHCHCHCH]* + H*", "face": "hexagonal MoSi₂(10-11)", "about": "Part of a network of reactions for the thermal atomic layer deposition of MoSi2 on itself. The slab was cut from the crystal at rev-vdW-DF2's lattice (a = 4.612, c = 6.600 Å), and is 6.8 Å thick, with its lowest 45% of atoms held and Si outermost. In rev-vdW-DF2 it had the lowest surface energy, by only 0.7%, of 24 endings of 6 low-index faces that aren't polar, each in its smallest cell, at chemical potentials midway between those of the film's equilibria with its two neighbouring solids. In rev-vdW-DF2's tests of this slab with Cl, CO and an adatom, a finer k-mesh than the energies' moved an energy of adsorption by up to 0.02 eV (1.5%), a wider cell (where the site was the same) by 0.02 eV (1.3%), and more held layers by 0.03 eV (2.0%), where the percentages are of those energies' mean size. The solid MoSi2 of a cycle's reactions is the usual form, against which this one's static energy is +0.028 eV an atom in rev-vdW-DF2. The film is taken to be this form of the crystal, though it may grow in another, or be amorphous.", "method": "Plane-wave PAW DFT in our DFT code. rev-vdW-DF2 made the structures and vibrations, from starts that learned potentials proposed, and r²SCAN+rVV10, optB88-vdW and RPBE are single points on those structures. optB88-vdW is close kin to rev-vdW-DF2, so their agreement shows little, and RPBE has no dispersion, so it binds large fragments too weakly. A star marks what is adsorbed. Each fragment is alone in its cell on a clean face, where a film that grows is crowded and rough. Energies are electronic, with no zero-point energy unless they say so. The slab is Mo18Si42, with its lowest 27 atoms held, in a cell of 1.07 nm² by 25 Å, with a dipole correction. Its k-mesh is 2×2 shifted for structures and 3×3 for energies, which are extrapolated from a Gaussian smearing of 0.2 eV. Each energy had a search for lower electronic states. rev-vdW-DF2's also tested for a magnet, and the other methods have spin only where it found one. Wavenumbers are with the slab held still, so by the reduced mass the stretch of a bond to one of its atoms is too low, by up to about half where that atom is much the lighter. Reactants and products are each at their lowest found, and apart, from runs that aren't among those timed here. Atoms count as bonded within 1.22 times the sum of their covalent radii plus 0.1 Å, and hollows of different stacking aren't told apart.", "search": "The learned potential PET-MAD began 18 scans and 40 guesses with the bonds half made, and refined the lowest, which it also tried at 24 other places. Another learned potential climbed from 32 copies of the lowest tops. DFT tried 4 of the lowest paths, and a lower one may exist. Moves between sites and conformers are taken to be faster than the step. One calculator jumped between all these structures, which is the likely cause of any warning on its trajectory's energy.", "known_errors": ["Against 15 barriers of small molecules on Ru, Rh, Ir and NiAl, derived from measurements (three are those of functionals that match molecular beams, one of them RPBE), the mean absolute error was 0.41 eV (46% of the mean size) in rev-vdW-DF2, 0.50 (55%) in r²SCAN+rVV10, 0.35 (39%) in optB88-vdW and 0.16 (18%) in RPBE. On average rev-vdW-DF2 put the 7 from the gas 0.56 eV (77%) too low, the 5 splittings on the surface 0.29 eV (31%) too low and the 3 recombinations 0.28 eV (22%) too high. In rev-vdW-DF2, 29 differences between them of over 0.2 eV (0.87 on average) were 58% off, and 86% had the right sign. So rev-vdW-DF2 missed our pass mark (0.2 eV and 25%, with differences under 50% off and 85% right in sign). RPBE met it. Trends between faces are barely tested. No measured case had a halogen, a precursor or a large ligand, or was on Mo or a silicide.", "A random 162 steps were searched again on PET-MAD alone, about three times as hard and from another seed. In rev-vdW-DF2 its top was over 0.1 eV lower (about 14% of a typical barrier) in 24, and that much higher in 11. Only 10 of the lower ones were converged saddles that lead to the products, and those were at most 0.5 eV lower.", "As a test of the program alone, VASP made r²SCAN+rVV10 single points on the same structures for 1099 steps of smaller fragments without spin. Its barriers differed from our DFT code's by a mean 0.004 eV (0.6% of their mean size), and by at most 0.03."], "outcome": "The top is a saddle that was converged on DFT's forces, with a negative curvature along its mode. DFT relaxations from its two sides gave the structures before and after it. Those could stop at 0.05 eV/Å, so either may be a shelf and no true minimum.", "top_above_the_reactants_eV": {"rev-vdW-DF2": 0.92, "r²SCAN+rVV10": 0.96, "optB88-vdW": 1.02, "RPBE": 1.24, "range": "0.32 eV, 31% of their mean size (0.10 eV without RPBE)"}, "reaction_energy_eV": {"rev-vdW-DF2": -0.47, "r²SCAN+rVV10": -0.58, "optB88-vdW": -0.4, "RPBE": 0.31, "range": "0.89 eV, 202% of their mean size (0.18 eV without RPBE)", "signs": "differ, but only by RPBE's"}, "rates": {"about": "By transition-state theory, at kT/h over the highest in free energy of the top and the two sides, with no tunnelling, diffusion or count of equivalent paths. Where two fragments meet, a constant is per site, and is to be multiplied by both coverages. The adsorbate's atoms vibrate harmonically on a rigid slab, with imaginary modes and those under 50 cm⁻¹ raised to that, which understates the entropy of what is loosely bound.", "°C": [200, 300, 400], "forward": {"rev-vdW-DF2_zero_point_change_to_the_top_eV": -0.18, "rev-vdW-DF2_prefactor_over_the_top_at_300_°C_per_s": "1.6e+12", "log10_rate_constant_per_s": {"rev-vdW-DF2": [4.3, 5.7, 6.7], "r²SCAN+rVV10": [3.8, 5.3, 6.4], "optB88-vdW": [3.2, 4.8, 5.9], "RPBE": [0.8, 2.9, 4.3], "range": [3.5, 2.8, 2.4], "range_without_RPBE": [1.1, 0.9, 0.8]}}, "backward": {"rev-vdW-DF2_zero_point_change_to_the_top_eV": -0.04, "rev-vdW-DF2_prefactor_over_the_top_at_300_°C_per_s": "2.4e+13", "log10_rate_constant_per_s": {"rev-vdW-DF2": [-1.1, 1.5, 3.3], "r²SCAN+rVV10": [-2.7, 0.2, 2.2], "optB88-vdW": [-1.4, 1.2, 3.1], "RPBE": [3.8, 5.6, 6.8], "range": [6.5, 5.4, 4.6], "range_without_RPBE": [1.6, 1.3, 1.1]}}}, "in_rev-vdW-DF2": {"apart": {"cyclo[CCHCHCHCHCH]*": "C to 1 Si", "cyclo[CCCHCHCHCH]*": "C to 1 Mo and 1 Si; C to 1 Si", "H*": "H to 1 Mo and 1 Si"}, "along_the_path": {"before": {"eV_against_the_top_on_the_structures_mesh": -0.82, "parting_C10–H11_Å": 1.09, "bonded": "C to 1 Si"}, "top": {"eV_against_the_top_on_the_structures_mesh": 0.0, "parting_C10–H11_Å": 1.46, "bonded": "C to 1 Si; C to 1 Mo and 1 Si; H to 1 Mo"}, "after": {"eV_against_the_top_on_the_structures_mesh": -1.0, "parting_C10–H11_Å": 2.58, "bonded": "C to 1 Mo and 1 Si (×2); H to 1 Mo and 1 Si"}}, "at_the_top": {"bonds_to_the_slab_Å": {"C1–Si(s)": [1.88], "C10–Si(s)": [2.26], "C10–Mo(s)": [2.39], "H11–Mo(s)": [1.83]}, "own_bonds_Å": {"C1–C2": 1.39, "C2–C4": 1.4, "C4–C6": 1.4, "C6–C8": 1.39, "C1–C10": 1.44, "C8–C10": 1.43}, "bader_charge_e": -1.07, "bader_charges_e": {"C1": -0.65, "C2": -0.01, "C4": -0.01, "C6": -0.01, "C8": -0.02, "C10": -0.42}, "work_function_eV": {"clean": 5.07, "with_it": 4.32}, "d_band_centre_of_the_bonded_atoms_when_clean_eV": -0.1, "largest_move_of_a_slab_atom_Å": 0.19, "wavenumbers_cm-1": "858i 67 105 130 198 251 262 388 455 610 653 679 699 723 848 928 946 964 1011 1025 1107 1152 1211 1291 1381 1407 1511 1526 1575 3060 3067 3086 3101", "structure_Å": "C1 0.00 0.00 1.19; C2 0.67 0.02 2.41; H3 1.70 -0.35 2.47; C4 0.03 0.51 3.55; H5 0.56 0.52 4.51; C6 -1.29 0.97 3.48; H7 -1.79 1.33 4.38; C8 -1.97 0.98 2.27; H9 -3.00 1.34 2.22; C10 -1.34 0.51 1.08; H11 -2.33 -0.41 0.55; Si(s) 0.47 -0.59 -0.52; Mo(s) -2.08 0.19 -1.17; Si(s) -0.99 2.47 0.01"}}, "run_times": ["a search for a fragment's poses with the learned potential PET-MAD (71 atoms): 1,030 s on 16 vCPUs (Intel Xeon).", "a search for a step's saddles with the learned potential PET-MAD (71 atoms): 940 s on 16 vCPUs (Intel Xeon).", "rev-vdW-DF2 search for a saddle and its ends in our DFT code, with the learned potential PET-MAD choosing the steps, 2 runs (71 atoms): 583 to 765 s each on 16 vCPUs (AMD EPYC, Intel Xeon).", "rev-vdW-DF2 relaxation of a slab in our DFT code (60 atoms): 35 s on 16 vCPUs (Intel Xeon).", "rev-vdW-DF2 single point on a slab in our DFT code, with a search for lower electronic states, 3 runs (60 to 71 atoms): 21 to 436 s each on 16 vCPUs (AMD EPYC, Intel Xeon).", "r²SCAN+rVV10 single point on a slab in our DFT code, with a search for lower electronic states, 2 runs (60 to 71 atoms): 62 to 94 s each on 16 vCPUs (AMD EPYC, Intel Xeon).", "optB88-vdW single point on a slab in our DFT code, with a search for lower electronic states, 2 runs (60 to 71 atoms): 38 to 46 s each on 16 vCPUs (AMD EPYC, Intel Xeon).", "RPBE single point on a slab in our DFT code, with a search for lower electronic states, 2 runs (60 to 71 atoms): 33 to 61 s each on 16 vCPUs (Intel Xeon).", "searches for saddles and their ends with a learned potential, and not DFT (71 atoms): 36 s on one shared H100.", "rev-vdW-DF2 force constants of an adsorbate by finite differences in our DFT code, 2 runs (71 atoms): 281 to 891 s each on 16 vCPUs (AMD EPYC, Intel Xeon)."]}